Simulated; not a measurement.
{"formula": "SrRu4Sn6", "space_group": "I-42m", "property": "relaxed structure and formation energy", "method": {"name": "r²SCAN", "program": "dft", "known_error": "On alloys and other crystals with few anions or none in our tests, it missed measured formation enthalpies by 0.05 eV per atom and volumes by 1.5% on average. Its competing phases and elements may have used any of our builds. Put on one zero, their energies agreed within 0.13 meV per atom in nine of ten, but about one magnetic run in fifty ended in another state."}, "notes": ["A learned potential took the relaxation's first steps, and DFT finished it. No distortion of lower symmetry was looked for, except any that an order of spins or orbitals brings, so the crystal may be unstable against one.", "The values with spin–orbit coupling rest on a further run, with no atom moved. All the others leave it out.", "The hull is built from a list of measured and predicted phases of these elements, in the same method. Most of those were relaxed by a learned potential and then loosely by DFT, which in a few left the potential's cell as it was.", "In our tests the cohesive energies of 22 transition metals missed by 0.4 eV per atom on average, and a compound carries its elements' errors in proportion.", "The states at the Fermi level are averaged over about 0.1 eV.", "A label such as Sn1 counts that element's sites, in the structure's order.", "The formation energy is relative to fcc Sr (ferromagnetic in r²SCAN, unlike the real metal; the moments lower that metal by about 8 meV per Sr atom), hcp Ru and grey Sn.", "Our list of phases has no other structure of this formula, so none was compared.", "r²SCAN puts grey tin, the reference for Sn, about 0.1 eV per atom too far below white tin, the metal (against the real difference in Mehl et al., arXiv:2010.07168). So a metal's formation energy can be about 0.1 eV too high for each Sn atom, as our fit to measured intermetallics also finds, with a wide scatter. That changes its energy above the hull only where elemental Sn is a competing phase."], "structure": {"cell": {"a": 6.95, "c": 9.82}, "sites": [["Sr", "2a", 0, 0, 0], ["Ru", "8i", 0.163, 0.163, 0.4171], ["Sn", "4c", 0, 0.5, 0], ["Sn", "8i", 0.1822, 0.1822, 0.7052]], "relaxed_in": "r²SCAN", "before_relaxation": {"source": "a calculated one, made by putting other elements into a structure from the Materials Project or the Crystallography Open Database and relaxing it with the learned potential PET-OMat", "space_group": "I-42m", "cell": {"a": 7.016, "c": 9.886}, "sites": [["Sr", "2a", 0, 0, 0], ["Ru", "8i", 0.1634, 0.1634, 0.4171], ["Sn", "4c", 0, 0.5, 0], ["Sn", "8i", 0.1824, 0.1824, 0.7046]]}}, "values": {"formation_energy_eV_per_atom": -0.266, "energy_above_hull_meV_per_atom": 0, "cohesive_energy_eV_per_atom": 4.5, "band_gap_eV": 0.0, "states_at_fermi_level_per_eV_per_atom": 0.54, "unenhanced_sommerfeld_coefficient_mJ_per_K2_per_mol_of_atoms": 1.28, "density_g_per_cm3": 8.43, "volume_Å3_per_atom": 21.56, "magnetic_order": "none", "formation_energy_with_spin_orbit_eV_per_atom": -0.265, "band_gap_with_spin_orbit_eV": 0.0, "states_at_fermi_level_with_spin_orbit_per_eV_per_atom": 0.57, "dimensions_of_bonding": 3, "is_polar": false, "nearest_neighbours_Å": {"Ru–Sn": 2.58, "Sr–Sn": 3.4}, "neighbours": {"Sr": "12 Sn (4 at 3.40, 4 at 3.48 and 4 at 3.72 Å) and 4 Ru at 3.41 Å", "Ru": "6 Sn at 2.58 to 2.84 Å, 3 Ru (2 at 2.79 and 1 at 3.20 Å) and 1 Sr at 3.41 Å", "Sn1": "4 Ru at 2.73 Å, 4 Sn at 3.25 Å and 2 Sr at 3.48 Å", "Sn2": "4 Ru (1 at 2.58, 2 at 2.69 and 1 at 2.84 Å), 3 Sn (2 at 3.25 and 1 at 3.58 Å) and 2 Sr at 3.40 and 3.72 Å [4 more Sn at 3.71 Å]"}, "lowest_mixture_of_other_formulas": [{"formula": "Ru2Sn3", "space_group": "P-4c2", "share_of_atoms": 0.758, "formation_energy_eV_per_atom": -0.151, "structure_is_from": "the Materials Project"}, {"formula": "SrSn", "space_group": "Cmcm", "share_of_atoms": 0.182, "formation_energy_eV_per_atom": -0.795, "structure_is_from": "the Materials Project"}, {"formula": "Ru", "share_of_atoms": 0.061}], "energy_above_that_mixture_meV_per_atom": -7}, "notes_on_the_results": {"notes": ["The relaxed crystal is itself among the listed phases, one from OQMD.", "No lower state came from starting with parallel or opposed spins."]}, "run_times": {"relaxation_and_ground_state": ["The learned potential PET-MAD, first guess at the structure, which DFT may not use (11 atoms): 8 s on 4 vCPUs (AMD EPYC).", "r²SCAN single point, 8 runs (11 atoms): from 11 s (5×5×5 k-mesh, light settings) to 33 s (75 k-points, spin-polarised) on 4 vCPUs (AMD EPYC), summing to 3.0 min.", "r²SCAN single point, 4 runs (spin-polarised, light settings): from 10 s (11 atoms, 5×5×5 k-mesh) to 20 s (22 atoms, 64 k-points) on 16 vCPUs (AMD EPYC), summing to 64 s.", "r²SCAN relaxation (11 atoms, 192 k-points, 5 steps): 13 s on 16 vCPUs (AMD EPYC).", "r²SCAN single point with band energies (11 atoms, 192 k-points, bands at 106 k-points): 18 s on 16 vCPUs (AMD EPYC).", "r²SCAN single point with density of states (11 atoms, 75 k-points, 600-point k-mesh for the density of states): 33 s on 4 vCPUs (AMD EPYC).", "r²SCAN+SOC single point with density of states (11 atoms, 75 k-points, 600-point k-mesh for the density of states): 37 s on 16 vCPUs (AMD EPYC).", "Together these used 50 vCPU-minutes."]}}